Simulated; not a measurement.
{"formula": "MgPd14Zn", "space_group": "P4/mmm", "property": "relaxed structure and formation energy", "method": {"name": "r²SCAN", "program": "dft", "known_error": "On alloys and other crystals with few anions or none in our tests, it missed measured formation enthalpies by 0.05 eV per atom and volumes by 1.5% on average. Its competing phases and elements may have used any of our builds. Put on one zero, their energies agreed within 0.13 meV per atom in nine of ten, but about one magnetic run in fifty ended in another state."}, "notes": ["A learned potential took the relaxation's first steps, and DFT finished it. No distortion of lower symmetry was looked for, except any that an order of spins or orbitals brings, so the crystal may be unstable against one.", "The hull is built from a list of measured and predicted phases of these elements, in the same method. Most of those were relaxed by a learned potential and then loosely by DFT, which in a few left the potential's cell as it was.", "In our tests the cohesive energies of 22 transition metals missed by 0.4 eV per atom on average, and a compound carries its elements' errors in proportion.", "The states at the Fermi level are averaged over about 0.1 eV.", "A label such as Pd1 counts that element's sites, in the structure's order.", "The formation energy is relative to hcp Mg, fcc Pd (ferromagnetic in r²SCAN, unlike the real metal; the moments lower that metal by about 10 meV per Pd atom) and hcp Zn.", "Our list of phases has no other structure of this formula, so none was compared."], "values": {"formation_energy_eV_per_atom": -0.214, "energy_above_hull_meV_per_atom": 10, "cohesive_energy_eV_per_atom": 4.0, "band_gap_eV": 0.0, "states_at_fermi_level_per_eV_per_atom": 1.26, "unenhanced_sommerfeld_coefficient_mJ_per_K2_per_mol_of_atoms": 2.98, "density_g_per_cm3": 11.04, "volume_Å3_per_atom": 14.85, "magnetic_order": "none", "dimensions_of_bonding": 3, "is_polar": false, "nearest_neighbours_Å": {"Pd–Zn": 2.73, "Mg–Pd": 2.74, "Pd–Pd": 2.74}, "neighbours": {"Mg": "12 Pd (8 at 2.74 and 4 at 2.76 Å) [cuboctahedron]", "Pd1, Pd2 and Pd3": "12 Pd at 2.76 to 2.79 Å [cuboctahedron]", "Pd4": "8 Pd at 2.74 Å, 2 Mg at 2.76 Å and 2 Zn at 2.76 Å [cuboctahedron]", "Pd5": "1 Zn at 2.73 Å, 10 Pd at 2.74 to 2.79 Å and 1 Mg at 2.74 Å [cuboctahedron]", "Zn": "12 Pd (8 at 2.73 and 4 at 2.76 Å) [cuboctahedron]"}, "shortest_distances_of_other_pairs_Å": {"Mg–Zn": 3.9}, "lowest_mixture_of_other_formulas": [{"formula": "MgPd7", "space_group": "Fm-3m", "share_of_atoms": 0.5, "formation_energy_eV_per_atom": -0.263, "structure_is_by_analogy": true}, {"formula": "Pd8Zn", "space_group": "I4/mmm", "share_of_atoms": 0.469, "formation_energy_eV_per_atom": -0.166, "structure_is_from": "OQMD"}, {"formula": "Pd2Zn", "space_group": "Pnma", "share_of_atoms": 0.031, "formation_energy_eV_per_atom": -0.48, "structure_is_from": "the Materials Project"}], "energy_above_that_mixture_meV_per_atom": 10}, "structure": {"cell": {"a": 5.515, "c": 7.811}, "sites": [["Mg", "1a", 0, 0, 0], ["Pd", "1b", 0, 0, 0.5], ["Pd", "1d", 0.5, 0.5, 0.5], ["Pd", "2e", 0, 0.5, 0.5], ["Pd", "2f", 0, 0.5, 0], ["Pd", "8r", 0.2512, 0.2512, 0.2459], ["Zn", "1c", 0.5, 0.5, 0]], "relaxed_in": "r²SCAN", "before_relaxation": {"source": "a calculated one from the Alexandria database", "space_group": "P4/mmm", "cell": {"a": 5.583, "c": 7.864}, "sites": [["Mg", "1a", 0, 0, 0], ["Pd", "1b", 0, 0, 0.5], ["Pd", "1d", 0.5, 0.5, 0.5], ["Pd", "2e", 0, 0.5, 0.5], ["Pd", "2f", 0, 0.5, 0], ["Pd", "8r", 0.2512, 0.2512, 0.2463], ["Zn", "1c", 0.5, 0.5, 0]]}}, "notes_on_the_results": {"notes": ["No lower state came from starting with parallel or opposed spins. The first, coarse run had moments, which died in the relaxation."]}, "run_times": {"relaxation_and_ground_state": ["The learned potential PET-MAD, first guess at the structure, which DFT may not use (16 atoms): 15 s on 4 vCPUs (Intel Xeon).", "r²SCAN single point, 15 runs (16 atoms): from 10 s (150 k-points, light settings) to 68 s (150 k-points, spin-polarised, light settings) on 4 vCPUs, summing to 10 min.", "r²SCAN single point, 4 runs (16 atoms): from 17 s to 25 s (both of those: 150 k-points, spin-polarised, light settings) on 16 vCPUs (Intel Xeon), summing to 80 s.", "r²SCAN relaxation, 2 runs (16 atoms, 150 k-points, spin-polarised, 4 steps): 33 to 34 s each on 16 vCPUs (Intel Xeon).", "r²SCAN single point with band energies (16 atoms, 245 k-points, bands at 100 k-points): 19 s on 16 vCPUs (Intel Xeon).", "Together these used 86 vCPU-minutes."]}}